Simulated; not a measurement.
{"material": "perovskite SrTiO₃ with 1 La for Sr and 1 Al for Ti in 4 formula units, in the lowest arrangement found, as a (110) film at −2% biaxial strain", "wanted": "its permittivity, soft modes and gap, as a capacitor's dielectric", "series": ["perovskite SrTiO₃ with 1 La for Sr and 1 Al for Ti in 4 formula units, in the lowest arrangement found, as a (hkl) film at −2% biaxial strain: the film's plane changes", "perovskite SrTiO₃ with 1 La for Sr and 1 Al for Ti in 4 formula units, in the lowest arrangement found, as a (110) film under biaxial strain: the strain changes"], "method": "Plane-wave PAW DFT in VASP 6.6.1 (a patched build, r10), at 0 K and without spin, in a neutral periodic cell, Sr₃LaTi₃AlO₁₂. It has a cutoff of 600 eV, mostly the GW potentials, a correction for Pulay stress, and 16 k-points, moved a quarter of a step off Γ. The learned potential PET-MAD searched for distortions from 33 shaken starts, and PBEsol relaxed its lowest minimum. As the cell repeats, its added La and Al atoms form endless rows of sites under 4 Å apart. Each functional relaxed the atoms and the lattice itself, and went on downhill wherever a vibration at Γ was unstable, alone or with a strain, whose stiffness was taken from the learned potential. So only distortions with this cell's period were tried. The film is a bulk cell with no surfaces, which can stretch and shear out of its plane. Its strain is counted from the stress-free cell's lattice in the same functional, made cubic at its own volume, and is positive in tension. Force constants are by central differences: along all 57 directions in PBEsol, and along the soft and polar ones (10 in r²SCAN+rVV10 and 12 in the LDA) in the others, with PBEsol's between the rest. Optical permittivities and Born charges are by perturbation theory, which VASP doesn't have for meta-GGAs. So each permittivity that is labelled r²SCAN+rVV10 has that functional's structure and forces, but PBEsol's optical part and Born charges on that structure. For fields of 1 MV/cm, the atoms are relaxed at fixed strain under the field's forces on their zero-field Born charges, with the symmetry that the field leaves. Gaps are on a finer mesh through Γ. A hybrid's is for the r²SCAN+rVV10 structure, as PBEsol's gap there plus the hybrid's change from it on a coarse mesh. The dielectric-dependent hybrid is PBE0 with its share of exact exchange set to 1 over PBEsol's mean optical permittivity there.", "definitions": "Permittivities are relative and at fixed strain, for one domain with classical ions at 0 K, and have no part from moving walls, hopping defects or carriers. a, b and c are the conventional axes of the ideal perovskite structure, as this cell deforms them. Where it shears them, values along a, b and c are along the three perpendicular directions that lie nearest to them. A mean is a third of the trace. A numerical range is for every force constant being 0.1 eV/Å² stiffer or softer, and a permittivity is given as over a value where a direction that carries a dipole is too flat to resolve. The permittivity between two fields is the change in electric displacement over the change in field, each applied to the relaxed cell. An axis's soft mode is the lowest transverse vibration that gives at least a tenth of the ions' permittivity along it, or else the one that gives most. Where several give about a tenth, a slight change in the forces can change which that is. Even with no strain, a film's plane can split equal vibrations, and so their share. A negative frequency is an imaginary one. A polar distortion is one that allows a polarisation which the ions on their ideal sites wouldn't, and may be only a dopant's off-centring. Shifts are from the nearest ideal sites, less the anions' mean shift. Their polarisation has no part from the electrons, and includes that of the atoms that move around a dopant or vacancy, which isn't ferroelectricity. Space groups hold within 0.012 Å, and coordinations are Hoppe's effective ones. A cell's framework is the bonds of the cations on Ti's sites, up to 1.3 times each one's mean length. The cell counts as its phase while it keeps most of the ideal framework's bonds, gains few others, and keeps roughly its shape, so it may be tilted, distorted, or rebuilt around a dopant.", "known_errors": ["Against measurements, where the first method is judged by marks that were set beforehand. In these checks alone, a cell with any polar distortion counts as having a 1/ε of 0, since none of the measured crystals is ferroelectric.", "1/ε of titanates and KTaO₃ at room temperature, in r²SCAN+rVV10, PBEsol and the LDA: 5 values are off by a mean 46%, 61% and 32%, or with signs −43%, −61% and −12% (mark 20%). That misses. Scored again afterwards, with each polar cell's own permittivity: 5 values are off by a mean 36%, 42% and 32%, or with signs −33%, −41% and −12%.", "1/ε of rutile, titanates and BaZrO₃ under 50 K, in r²SCAN+rVV10, PBEsol and the LDA: 6 values are off by a mean 32%, 49% and 31%, or with signs −27%, −49% and −2.7% (mark 20%). That misses.", "1/ε between undoped oxides or their axes, in r²SCAN+rVV10, PBEsol and the LDA: 20 changes are off by 23%, 24% and 26% of their mean size (mark 50%); the sign is right in 20, 20 and 20 of 20 (mark 80%). That passes. Scored again afterwards, with each polar cell's own permittivity: 20 changes are off by 24%, 26% and 26% of their mean size; the sign is right in 20, 19 and 20 of 20.", "1/ε with doping or alloying, in rutile, perovskites and MgO, where Al in rutile has only a sign, in r²SCAN+rVV10, PBEsol and the LDA: 7 changes are off by 132%, 122% and 136% of their mean size (mark 50%); the sign is right in 8, 5 and 7 of 10 (mark 80%). That misses. Scored again afterwards, with each polar cell's own permittivity: 7 changes are off by 62%, 72% and 63% of their mean size; the sign is right in 8, 6 and 7 of 10.", "Whether a crystal, alloy or strained film is ferroelectric when cold, in r²SCAN+rVV10, PBEsol and the LDA: it's right in 17, 15 and 17 of 19 (mark 80%). That passes.", "Anatase's soft mode under strain, with no measurement on strained rutile, in r²SCAN+rVV10, PBEsol and the LDA: 3 changes are off by 113%, 121% and 62% of their mean size (mark 50%); the sign is right in 3, 3 and 3 of 3 (mark 100%). That misses.", "SrTiO₃'s permittivity between ±1 MV/cm at room temperature, from a fit that is probably extrapolated, and which of two directions in rutile a field lowers more, in r²SCAN+rVV10, PBEsol and the LDA: 1 value is off by 39%, 54% and 17%, or with signs 39%, 54% and 17% (mark 30%); the sign is right in 1, 1 and 1 of 1 (mark 100%). That misses.", "Undoped oxides' soft modes at room temperature, in r²SCAN+rVV10, PBEsol and the LDA: 11 values are off by a mean 17%, 27% and 15%, or with signs −14%, −27% and −9% (mark 15%). That misses.", "Lattice constants from rutile to RuO₂, IrO₂ and SnO₂, in r²SCAN+rVV10, PBEsol and the LDA: 6 changes are off by 10%, 17% and 16% of their mean size (mark 20%); the sign is right in 6, 6 and 6 of 6 (mark 100%). That passes.", "Undoped oxides' lattice constants at room temperature, in r²SCAN+rVV10, PBEsol and the LDA: 12 values are off by a mean 0.2%, 0.3% and 1.2%, or with signs −0.2%, −0.3% and −1.2% (mark 0.5%). That passes.", "Undoped oxides' optical permittivity, which for the first method is PBEsol's on its structure, in r²SCAN+rVV10, PBEsol and the LDA: 7 values are off by a mean 15%, 16% and 15%, or with signs 15%, 16% and 15% (mark 10%). That misses.", "Undoped oxides' gaps, mostly optical ones, in HSE06, the dielectric-dependent hybrid, r²SCAN+rVV10, PBEsol and the LDA: 18 values are off by a mean 8%, 6%, 29%, 42% and 40%, or with signs −2.6%, 3.0%, −29%, −42% and −40% (mark 10%); 11 changes are off by 38%, 20%, 38%, 48% and 43% of their mean size (mark 50%); the sign is right in 10, 11, 10, 9 and 10 of 11 (mark 80%). That passes.", "Undoped SrTiO₃ is slightly ferroelectric here in r²SCAN+rVV10 and PBEsol, but not in the LDA, so a change that undoes this can raise its permittivity. The real crystal isn't polar even when cold, because of its ions' quantum motion, which is left out here.", "A ferroelectric cell's permittivity is that of one frozen domain. So a dopant or strain that makes it more polar can lower it here, and yet raise it at room temperature, by bringing the Curie point nearer. No such permittivity has a check against measurements.", "A finer k-mesh moved a soft mode's force constant by up to 0.1 eV/Å² in rutile, anatase and SrTiO₃, which is about 3% of a permittivity of 100, and 30% of one of 1,000. Equivalent axes can differ by as much. Four cases were repeated whole on finer meshes, which moved their gaps by under 1%.", "In the first 63 repeats in Quantum ESPRESSO, with other potentials, PBEsol's 1/ε differed by a median 3%. Soft crystals differed more: KTaO₃'s permittivity was about 330 here and 2,500 there, and BaO's 109 and 75.", "A doped cell is one arrangement, and not an average over them. So the arrangement, and the cell's shape, can decide the sign of a change, and of a trend with the share.", "The learned potential slightly favours polar forms. Of the first 135 cells that were searched again from another seed, two ended lower, by 1 and 4 meV per formula unit. "], "doubts": ["Some of these results are doubtful; see the notes after them."], "static_permittivity_normal_to_the_film": {"r²SCAN+rVV10": 70.4, "PBEsol": 80.8, "LDA": 61.4}, "static_permittivity_along_a_b_c": {"r²SCAN+rVV10": [74.9, 74.9, 40.5], "PBEsol": [92.8, 92.8, 44.7], "LDA": [69.3, 69.3, 39.4]}, "mean_static_permittivity": {"r²SCAN+rVV10": 63.4, "PBEsol": 76.8, "LDA": 59.3}, "principal_static_permittivities": {"r²SCAN+rVV10": [40.4, 70.5, 79.3], "PBEsol": [44.6, 81.0, 105], "LDA": [39.3, 61.5, 77.2]}, "optical_permittivity_along_a_b_c": {"PBEsol on the r²SCAN+rVV10 structure": [5.73, 5.73, 5.68], "PBEsol": [5.72, 5.72, 5.66], "LDA": [5.73, 5.73, 5.67]}, "normal to the film": {"static_permittivity's_numerical_range": {"r²SCAN+rVV10": [68.3, 72.7], "PBEsol": [77.9, 84.1], "LDA": [59.8, 63.1]}, "permittivity_between_fields_of_±1_MV_per_cm": {"r²SCAN+rVV10": 67.5, "PBEsol": 75.3, "LDA": 59.7}, "polarisation_gained_in_each_field_uC_per_cm2": {"r²SCAN+rVV10": [5.84, 5.94], "PBEsol": [6.55, 6.61], "LDA": [5.19, 5.21]}, "energy_stored_in_each_field_J_per_cm3": {"r²SCAN+rVV10": [2.84, 2.89], "PBEsol": [3.12, 3.16], "LDA": [2.54, 2.55]}}, "soft_mode_along_a_b_c_per_cm": {"r²SCAN+rVV10": [146, 146, 179], "PBEsol": [21, 21, 169], "LDA": [153, 153, 176]}, "its_share_of_the_ions'_permittivity": {"r²SCAN+rVV10": [0.25, 0.25, 0.3], "PBEsol": [0.1, 0.1, 0.33], "LDA": [0.16, 0.16, 0.29]}, "the_cell's_lowest_and_highest_optical_vibration_per_cm": {"PBEsol": [21, 850]}, "gap_eV": {"r²SCAN+rVV10": 2.29, "PBEsol": 1.92, "LDA": 1.91, "HSE06": 3.42, "dielectric-dependent hybrid": 3.48}, "dielectric-dependent_hybrid's_share_of_exact_exchange": 0.175, "space_group": {"r²SCAN+rVV10": "Pm, with a polar distortion", "PBEsol": "Pm, with a polar distortion", "LDA": "Pm, with a polar distortion"}, "a_b_c_A": {"r²SCAN+rVV10": [3.856, 3.856, 3.788], "PBEsol": [3.853, 3.853, 3.783], "LDA": [3.821, 3.821, 3.749]}, "angles_deg": {"r²SCAN+rVV10": [90.0, 90.0, 88.0], "PBEsol": [90.0, 90.0, 87.9], "LDA": [90.0, 90.0, 87.9]}, "volume_per_formula_unit_A3": {"r²SCAN+rVV10": 56.29, "PBEsol": 56.11, "LDA": 54.68}, "mean_polar_shift_of_Ti_along_a_b_c_A": {"r²SCAN+rVV10": [0.007, 0.007, -0.01], "PBEsol": [0.007, 0.007, -0.01], "LDA": [0.007, 0.007, -0.01]}, "polarisation_of_the_ions'_shifts_by_formal_charges_uC_per_cm2": {"r²SCAN+rVV10": 1.5, "PBEsol": 1.5, "LDA": 1.5}, "mean_angle_at_the_anions_that_join_octahedra_deg": {"r²SCAN+rVV10": 169.5, "PBEsol": 167.8, "LDA": 167.6}, "as_a_film": {"normal_along_a_b_c": [0.71, 0.71, 0.0], "mean_stress_in_the_plane_GPa": {"r²SCAN+rVV10": -8.5, "PBEsol": -7.7, "LDA": -8.2}, "energy_over_the_stress-free_cell_meV_per_formula_unit": {"r²SCAN+rVV10": 69.2, "PBEsol": 62.5, "LDA": 66.9}}, "what_explains_them_in_r²SCAN+rVV10": {"by_element": {"Sr": {"mean_bond_A": 2.685, "shortest_bond_A": 2.544, "coordination": 11.2, "largest_shift_A": 0.07, "mean_PBEsol_born_charge_along_a_b_c_e": [2.6, 2.6, 2.57]}, "La": {"mean_bond_A": 2.641, "shortest_bond_A": 2.493, "coordination": 10.9, "largest_shift_A": 0.07, "mean_PBEsol_born_charge_along_a_b_c_e": [4.28, 4.28, 4.13]}, "Ti": {"mean_bond_A": 1.93, "shortest_bond_A": 1.888, "coordination": 6.0, "largest_shift_A": 0.03, "mean_PBEsol_born_charge_along_a_b_c_e": [6.47, 6.47, 6.52]}, "Al": {"mean_bond_A": 1.907, "shortest_bond_A": 1.886, "coordination": 6.0, "largest_shift_A": 0.0, "mean_PBEsol_born_charge_along_a_b_c_e": [3.87, 3.87, 3.92]}, "O": {"largest_shift_A": 0.25, "mean_PBEsol_born_charge_along_a_b_c_e": [-2.95, -2.95, -2.94]}}, "framework's_bonds": {"ideal": 24, "lost": 0, "new": 0}, "valence_edge": {"over_the_mean_potential_at_the_oxygen_cores_eV": 122.21, "elements'_shares": {"O": 0.96}}, "conduction_edge": {"over_the_mean_potential_at_the_oxygen_cores_eV": 124.5, "elements'_shares": {"Ti": 0.94}}}, "changes": {"from": "perovskite SrTiO₃ with 1 La for Sr and 1 Al for Ti in 4 formula units, in the lowest arrangement found, as a (110) film at 0% biaxial strain", "1000 over the static permittivity normal to the film": {"r²SCAN+rVV10": 8.8, "PBEsol": 3.9, "LDA": 6.1, "methods_agree_on_the_sign": "yes"}, "1000 over the mean static permittivity": {"r²SCAN+rVV10": 8.5, "PBEsol": 3.8, "LDA": 5.3, "methods_agree_on_the_sign": "yes"}, "the permittivity between fields of ±1 MV/cm normal to the film": {"r²SCAN+rVV10": -47.5, "PBEsol": -68.7, "LDA": -52.3, "methods_agree_on_the_sign": "yes"}, "the gap, in eV": {"r²SCAN+rVV10": -0.08, "PBEsol": -0.12, "LDA": -0.12, "HSE06": -0.09, "dielectric-dependent hybrid": -0.09, "methods_agree_on_the_sign": "yes"}}, "r²SCAN+rVV10_structure": {"cell_A": [[3.923, 3.923, 0.003], [3.788, -3.788, 0.0], [0.0, 0.0, -7.576]], "fractional_positions": {"Sr": "0.9997 0.0000 0.4941; 0.9990 0.0000 0.0086; 0.4977 0.5000 0.0046", "La": "0.5055 0.5000 0.4916", "Ti": "0.0009 0.5000 0.7538; 0.5012 0.0000 0.7517; 0.5016 0.0000 0.2477", "Al": "0.0002 0.5000 0.2502", "O": "0.9548 0.5000 0.4974; 0.0353 0.5000 0.0026; 0.2550 0.2537 0.7246; 0.5384 0.0000 0.5003; 0.2514 0.2563 0.2724; 0.4573 0.0000 0.9988; 0.2550 0.7463 0.7246; 0.2514 0.7437 0.2724; 0.7484 0.2505 0.7671; 0.7484 0.7495 0.7671; 0.7494 0.2542 0.2350; 0.7494 0.7458 0.2350"}}, "notes_on_the_results": {"doubts": ["The dopants have one of several orientations to the film, the same at every strain. In the stress-free cell, PBEsol's permittivity is 140 normal to this plane, and 87.0 to 154 over the planes that are equivalent without dopants or distortions.", "In r²SCAN+rVV10, PBEsol and the LDA the cell is polar, so its permittivity may be a frozen ferroelectric's, and far from that at room temperature.", "In r²SCAN+rVV10 and PBEsol a vibration is so flat that the space group, and the directions of any tilts or polarisation, aren't settled."]}, "run_times": ["a search with the learned potential PET-MAD, 2 runs (20 atoms): 79 to 88 s each on 16 vCPUs (AMD EPYC, Intel Xeon).", "PBEsol relaxation in VASP, 4 runs (20 atoms): 177 to 478 s each on 16 vCPUs (AMD EPYC).", "PBEsol forces on displaced atoms in VASP, 11 runs (20 atoms): 586 to 1,162 s each on 16 vCPUs (AMD EPYC, Intel Xeon).", "r²SCAN+rVV10 relaxation in VASP, 3 runs (20 atoms): 745 to 1,617 s each on 16 vCPUs (AMD EPYC, Intel Xeon).", "PBEsol permittivity and Born charges by perturbation theory in VASP, 3 runs (20 atoms): 465 to 923 s each on 16 vCPUs (AMD EPYC, Intel Xeon).", "r²SCAN+rVV10 forces on displaced atoms in VASP, 8 runs (20 atoms): 464 to 807 s each on 16 vCPUs (AMD EPYC, Intel Xeon).", "r²SCAN+rVV10 relaxation under constant forces in VASP, 2 runs (20 atoms): 570 to 611 s each on 16 vCPUs (AMD EPYC).", "r²SCAN+rVV10 levels on a fine mesh in VASP (20 atoms): 268 s on 16 vCPUs (Intel Xeon).", "PBEsol relaxation under constant forces in VASP, 2 runs (20 atoms): 158 to 181 s each on 16 vCPUs (AMD EPYC).", "PBEsol levels on a fine mesh in VASP, 3 runs (20 atoms): 118 to 148 s each on 16 vCPUs (AMD EPYC, Intel Xeon).", "LDA relaxation in VASP, 2 runs (20 atoms): 178 to 315 s each on 16 vCPUs (AMD EPYC, Intel Xeon).", "LDA forces on displaced atoms in VASP, 6 runs (20 atoms): 104 to 552 s each on 16 vCPUs (AMD EPYC, Intel Xeon).", "LDA permittivity and Born charges by perturbation theory in VASP (20 atoms): 684 s on 16 vCPUs (AMD EPYC).", "LDA relaxation under constant forces in VASP, 2 runs (20 atoms): 171 to 191 s each on 16 vCPUs (AMD EPYC).", "LDA levels on a fine mesh in VASP (20 atoms): 121 s on 16 vCPUs (Intel Xeon).", "HSE06 single point in VASP, 2 runs (20 atoms): 337 to 433 s each on 32 vCPUs (AMD EPYC).", "dielectric-dependent hybrid single point in VASP (20 atoms): 315 s on 32 vCPUs (Intel Xeon)."]}